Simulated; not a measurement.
{"material": "amorphous Al₈₃Ti₁₇ oxide", "family": "amorphous high-κ oxides", "design": {"base": "Al", "second": "Ti", "second_percent": 17, "third": null, "third_percent": 0, "fourth": null, "fourth_percent": 0, "nitrogen": 0}, "nominal_atomic_percent": {"Al": 32.11, "O": 61.32, "Ti": 6.58}, "method": "One cell of this glass, which learned potentials quenched from the melt and DFT then relaxed. One cell's values scatter about the glass's. Springs kept the hot anions from pairing. So fast a quench leaves more disorder than a real glass has, and the composition may really crystallise or unmix. VASP then calculated the cells in r²SCAN+rVV10 at one k-point, without spin. A cell counts as relaxed if no force is over 0.15 eV/Å. A learned potential proposes how the ions follow a strain or a field, and directions in which it slides are pinned. That can leave one cell's modulus a fifth too high. The moduli are Voigt's averages, an upper bound. Neighbours are counted within 1.32 times the cation's usual distance to its three nearest anions, and their means are over the cations. The mean bond length averages each kind of bond's median. The formation energy is from the elements' crystals and molecules, whose runs had their own cutoff and k-meshes, with no correction. The electrons' responses are plain r²SCAN's. The spectrum is of independent electrons on a finer mesh, with the empty bands raised by HSE06's shift. Tauc's line is fitted where α is 30,000 to 200,000 per cm, and no gap is given where it ends well below the cells' lowest transitions. The index is at 633 nm, from ε∞ in a finite field, with that spectrum's dispersion.", "check_against_measurements": {"summary": "Against measurements on dense films and bulk glasses of oxides and oxynitrides, this method's mean error, and its root-mean-square error in a change, were: density 1% low and 5% (45 cases); Young's modulus 18% low and 21% (29 cases); index 1% high and 3% (34 cases); dielectric constant κ 3% low and 37% (76 cases); Tauc gap 13% low and 23% (31 cases, and 1 with no value). Over amorphous materials of all sorts, they were 1% high and 2% for 50 bond lengths, and 1% high and 13% for 53 coordination numbers. No formation energy or thermal conductivity was compared.", "properties": {"density": {"bar": "met", "least_change_taken_as_resolved": "12%"}, "Young's modulus": {"bar": "missed, with an error in a change of 21% (23% among films), against a bar of 11% and 64% for predicting no change", "least_change_taken_as_resolved": "26%"}, "refractive index": {"bar": "missed, with an error in a change of 4.1% among films, against a bar of 3.5% and 19% for predicting no change", "least_change_taken_as_resolved": "7%"}, "dielectric constant κ": {"bar": "missed, with an error in a change of 37% (45% among films), against a bar of 15% and 90% for predicting no change", "least_change_taken_as_resolved": "57%"}, "Tauc gap": {"bar": "missed, with an error in a change of 23%, against a bar of 9% and 39% for predicting no change", "least_change_taken_as_resolved": "26%"}, "mean bond length": {"bar": "missed, with an error in a change of 2.7% among films, against a bar of 2% and 22% for predicting no change", "least_change_taken_as_resolved": "4%"}, "mean coordination number": {"bar": "missed, with an error in a change of 13% (15% among films), against a bar of 10% and 69% for predicting no change", "least_change_taken_as_resolved": "17%"}}}, "atoms_in_the_cell": {"Al": 32, "O": 60, "Ti": 6}, "density_g_per_cm3": 3.426, "youngs_modulus_gpa": 164.221, "mean_coordination": 5.053, "mean_bond_length_angstrom": 1.856, "formation_energy_ev_per_atom": -3.233, "static_dielectric_constant": 11.795, "refractive_index": 1.828, "tauc_gap_ev": 4.622, "bulk_modulus_gpa": 125.718, "shear_modulus_gpa": 64.034, "electronic_dielectric_constant": 3.253, "hse06_gap_between_levels_at_gamma_ev": 4.266, "failures": [], "structure_from_the_learned_potential": {"cubic_cell_side_angstrom": 10.082, "positions_angstrom": {"Al": [[3.386, 1.515, 3.496], [3.373, 6.01, 1.418], [9.064, 4.211, 2.594], [9.975, 1.793, 2.085], [7.729, 6.392, 3.676], [5.008, 3.988, 9.467], [6.561, 1.62, 3.919], [3.657, 3.642, 7.104], [9.296, 8.583, 2.036], [3.326, 6.511, 8.857], [8.551, 3.809, 9.369], [6.768, 3.497, 6.82], [4.855, 7.021, 3.803], [0.996, 4.698, 0.049], [2.64, 8.429, 5.572], [8.574, 1.58, 6.744], [6.642, 9.339, 2.275], [4.864, 0.885, 0.697], [0.009, 9.512, 7.455], [4.577, 0.725, 6.147], [7.856, 0.59, 9.728], [1.017, 9.609, 3.934], [2.837, 9.492, 8.415], [1.668, 1.301, 6.06], [0.281, 6.572, 4.694], [2.728, 5.714, 5.745], [1.88, 4.173, 3.074], [5.608, 8.631, 9.482], [3.71, 8.968, 2.282], [0.201, 7.306, 9.102], [5.396, 6.188, 6.259], [4.737, 4.218, 3.798]], "O": [[5.171, 9.128, 1.037], [8.031, 2.284, 0.154], [2.69, 8.914, 3.859], [7.431, 5.111, 2.138], [6.21, 1.131, 2.042], [8.942, 0.612, 8.33], [3.344, 1.994, 6.464], [4.0, 8.145, 8.834], [8.109, 9.659, 1.074], [8.789, 5.72, 8.847], [6.164, 0.252, 9.298], [6.484, 7.605, 6.808], [2.962, 7.648, 1.434], [0.096, 2.283, 6.137], [1.79, 5.478, 4.21], [3.343, 3.253, 3.286], [1.978, 4.258, 6.597], [5.317, 3.31, 7.797], [2.041, 4.858, 1.447], [3.527, 0.644, 2.008], [1.554, 7.085, 6.001], [0.423, 3.59, 8.826], [6.823, 4.419, 9.936], [6.149, 0.094, 6.497], [4.344, 4.518, 5.49], [1.461, 0.927, 7.878], [9.193, 7.955, 7.801], [5.21, 8.581, 3.294], [4.259, 5.558, 10.036], [9.58, 5.421, 6.276], [1.261, 8.695, 8.618], [9.549, 7.393, 0.643], [6.174, 6.116, 4.478], [8.338, 2.532, 2.598], [5.08, 2.72, 0.605], [3.1, 3.449, 8.937], [0.465, 3.234, 2.988], [6.713, 7.287, 9.794], [6.796, 5.212, 6.805], [0.192, 8.009, 3.546], [3.984, 7.103, 5.334], [1.088, 9.596, 5.839], [4.327, 5.663, 2.829], [0.068, 0.118, 2.546], [6.091, 3.287, 3.331], [4.836, 1.21, 4.472], [7.245, 2.301, 5.593], [8.392, 7.349, 5.233], [3.485, 9.51, 6.703], [8.794, 10.005, 6.078], [1.013, 1.968, 0.688], [3.895, 5.748, 7.396], [7.258, 9.986, 3.946], [3.437, 0.699, 9.503], [9.463, 4.531, 0.827], [1.855, 1.213, 4.281], [9.265, 5.52, 3.713], [8.29, 3.176, 7.675], [7.679, 7.691, 2.451], [1.577, 6.125, 9.196]], "Ti": [[6.766, 3.075, 1.481], [2.029, 1.97, 9.315], [0.231, 3.95, 6.978], [7.304, 9.122, 5.615], [7.866, 6.24, 0.518], [8.136, 6.604, 7.028]]}}, "structure_relaxed_by_dft": {"cubic_cell_side_angstrom": 10.076, "positions_angstrom": {"Al": [[3.379, 1.511, 3.492], [3.368, 6.007, 1.418], [9.049, 4.212, 2.595], [9.959, 1.786, 2.085], [7.719, 6.392, 3.682], [4.989, 3.987, 9.462], [6.57, 1.624, 3.909], [3.654, 3.642, 7.101], [9.298, 8.574, 2.032], [3.327, 6.517, 8.851], [8.546, 3.804, 9.363], [6.762, 3.493, 6.814], [4.845, 7.016, 3.799], [0.994, 4.696, 0.051], [2.639, 8.421, 5.57], [8.565, 1.575, 6.738], [6.643, 9.33, 2.269], [4.858, 0.886, 0.689], [0.01, 9.504, 7.443], [4.576, 0.727, 6.138], [7.859, 0.593, 9.725], [1.017, 9.603, 3.929], [2.837, 9.496, 8.407], [1.669, 1.3, 6.057], [0.274, 6.568, 4.7], [2.723, 5.708, 5.746], [1.873, 4.168, 3.07], [5.611, 8.628, 9.472], [3.709, 8.964, 2.278], [0.21, 7.309, 9.097], [5.392, 6.189, 6.256], [4.726, 4.212, 3.795]], "O": [[5.172, 9.122, 1.034], [8.049, 2.281, 0.171], [2.695, 8.913, 3.857], [7.421, 5.114, 2.139], [6.212, 1.135, 2.029], [8.933, 0.602, 8.32], [3.343, 1.997, 6.458], [4.003, 8.148, 8.826], [8.108, 9.651, 1.074], [8.776, 5.711, 8.837], [6.166, 0.262, 9.295], [6.483, 7.603, 6.807], [2.953, 7.644, 1.436], [0.099, 2.276, 6.146], [1.78, 5.461, 4.218], [3.335, 3.247, 3.281], [1.974, 4.259, 6.609], [5.315, 3.318, 7.795], [2.047, 4.843, 1.442], [3.529, 0.645, 2.002], [1.552, 7.079, 6.005], [0.419, 3.591, 8.822], [6.819, 4.408, 9.936], [6.146, 0.089, 6.49], [4.33, 4.514, 5.485], [1.47, 0.93, 7.878], [9.197, 7.946, 7.795], [5.212, 8.575, 3.29], [4.256, 5.559, 10.031], [9.575, 5.422, 6.272], [1.267, 8.694, 8.614], [9.541, 7.384, 0.639], [6.167, 6.118, 4.481], [8.319, 2.521, 2.618], [5.077, 2.716, 0.601], [3.107, 3.453, 8.933], [0.454, 3.233, 2.972], [6.712, 7.283, 9.783], [6.796, 5.207, 6.788], [0.193, 8.002, 3.545], [3.975, 7.095, 5.329], [1.09, 9.586, 5.839], [4.325, 5.654, 2.825], [0.076, 0.112, 2.535], [6.082, 3.288, 3.322], [4.835, 1.209, 4.461], [7.24, 2.298, 5.586], [8.39, 7.342, 5.236], [3.483, 9.51, 6.695], [8.795, 10.002, 6.057], [1.012, 1.972, 0.693], [3.896, 5.745, 7.392], [7.257, 9.981, 3.936], [3.442, 0.705, 9.494], [9.451, 4.541, 0.827], [1.846, 1.214, 4.276], [9.251, 5.515, 3.72], [8.276, 3.165, 7.676], [7.68, 7.683, 2.446], [1.579, 6.121, 9.191]], "Ti": [[6.755, 3.064, 1.482], [2.03, 1.973, 9.313], [0.227, 3.947, 6.975], [7.301, 9.118, 5.607], [7.862, 6.233, 0.524], [8.13, 6.592, 7.035]]}}, "run_times": ["melt and quench on the learned potential PET-MAD-S 1.6 (with VASP's single points, to correct its pressure), 6 runs (98 to 101 atoms): 3,497 to 9,302 s each on 4 vCPUs (AMD EPYC, Intel Xeon).", "r²SCAN+rVV10 relaxation in VASP, 6 runs (98 to 101 atoms): 217 to 903 s each on 16 vCPUs (AMD EPYC, Intel Xeon).", "r²SCAN response to a field in VASP, 4 runs (98 to 101 atoms): 558 to 979 s each on 16 vCPUs (AMD EPYC, Intel Xeon).", "r²SCAN+rVV10 force constants in VASP, 4 runs (98 to 101 atoms): 484 to 845 s each on 16 vCPUs (AMD EPYC, Intel Xeon).", "r²SCAN+rVV10 elastic constants in VASP, 6 runs (98 to 101 atoms): 668 to 1,339 s each on 16 vCPUs (AMD EPYC, Intel Xeon).", "HSE06 levels in VASP, 4 runs (98 to 101 atoms): 81 to 223 s each on 16 vCPUs (AMD EPYC, Intel Xeon).", "r²SCAN optical spectrum in VASP, 4 runs (98 to 101 atoms): 285 to 1,326 s each on 16 vCPUs (AMD EPYC, Intel Xeon)."]}